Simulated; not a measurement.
{"formula": "VO2F", "space_group": "P1", "property": "Bader charges", "method": {"name": "r²SCAN, with Bader's analysis of the density", "program": "our DFT code", "known_error": "In our tests on over 100 crystals, our DFT code's and VASP's mean charges of an element differed by 0.01 e in the median, and by about 0.3 e at most, in perchlorates, where our DFT code's match a calculation with all the electrons."}, "notes": ["Sites are numbered by element in the order of the structure's list, and are given only where an element's atoms differ by 0.05 e or more.", "A Bader charge is not an oxidation state: in a salt it's usually smaller, and in an alloy it also counts how the atoms share the space.", "Our own script averages the atoms' charges, and gives any maximum of the density on a bond between two like atoms of a non-metal or metalloid to those atoms.", "The remaining notes are on the crystal's structure and ground state.", "The gap in r²SCAN is typically 20 to 30% too narrow, by our tests."], "structure": {"cell": {"a": 5.029, "b": 5.269, "c": 12.708, "alpha": 92.5, "beta": 88.25, "gamma": 119.33}, "sites": [["V", "1a", 0, 0, 0], ["V", "1a", 0.0458, 0.0121, 0.4985], ["V", "1a", 0.3524, 0.6684, 0.1659], ["V", "1a", 0.4066, 0.7288, 0.6725], ["V", "1a", 0.6704, 0.3415, 0.3348], ["V", "1a", 0.6945, 0.3294, 0.834], ["O", "1a", 0.0771, 0.5718, 0.2539], ["O", "1a", 0.1576, 0.9059, 0.088], ["O", "1a", 0.2176, 0.8434, 0.5336], ["O", "1a", 0.3037, 0.1867, 0.3712], ["O", "1a", 0.4319, 0.2441, 0.924], ["O", "1a", 0.4629, 0.0436, 0.7319], ["O", "1a", 0.5263, 0.5895, 0.7561], ["O", "1a", 0.5437, 0.5158, 0.2025], ["O", "1a", 0.6397, 0.8465, 0.0363], ["O", "1a", 0.7486, 0.8978, 0.5847], ["O", "1a", 0.8211, 0.2458, 0.4228], ["O", "1a", 0.9029, 0.1921, 0.8717], ["F", "1a", 0.1054, 0.3781, 0.0631], ["F", "1a", 0.2878, 0.3705, 0.5626], ["F", "1a", 0.6168, 0.0483, 0.2291], ["F", "1a", 0.7801, 0.7201, 0.3939], ["F", "1a", 0.9668, 0.7223, 0.8925], ["F", "1a", 0.9911, 0.5138, 0.6994]], "relaxed_in": "r²SCAN", "starting_structure": "a calculated one from the Materials Project"}, "values": {"mean_charges_e": {"V": 2.37, "O": -0.84, "F": -0.68}, "charges_of_unlike_sites_e": {"O1": -0.87, "O2": -0.82, "O3": -0.77, "O4": -0.89, "O5": -0.84, "O6": -0.91, "O7": -0.8, "O8": -0.82, "O9": -0.87, "O10": -0.91, "O11": -0.78, "O12": -0.85}, "mean_basin_volumes_Å3": {"V": 6.5, "O": 14.4, "F": 13.2}}, "ground_state": {"method": "r²SCAN", "program": "our DFT code", "energy_above_hull_meV_per_atom": 36, "magnetic_order": "none"}, "notes_on_the_results": {"notes": ["The remaining notes are on the crystal's structure and ground state.", "Another structure of this formula, one from the Materials Project in space group Cc, lies 32 meV per atom below the crystal."]}, "run_times": {"this_property": ["Our DFT code, r²SCAN single point with Bader charges (24 atoms, 140 k-points): 65 s on 16 vCPUs (Intel Xeon)."]}}